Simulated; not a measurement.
{"formula": "La4PN2Te2", "space_group": "C2/m", "property": "band gap", "method": {"name": "HSE06, without phonons or spin–orbit coupling, but for the values that name the coupling", "program": "dft", "known_error": "We have no test on such magnets, and in our tests on 44 magnetic insulators of 3d metals HSE06 missed the measured gap by 0.7 eV on average."}, "notes": ["Whether the gap is direct is judged in the zone of the magnetic cell, which is twice as large as the crystal's primitive cell and folds its bands.", "That is with the moments along c, and is only an estimate, since a magnet's band edges may be other states in the two methods.", "The remaining notes are on the crystal's structure and ground state.", "r²SCAN+rVV10 can choose the wrong magnetic order, or give one to a crystal that really has none."], "values": {"band_gap_eV": 0.77, "gap_type": "indirect, but nearly direct", "least_direct_gap_eV": 0.78, "band_gap_with_spin_orbit_eV": 0.71, "sizes_of_the_largest_moments_within_atomic_spheres_μB": {"P": 0.41, "Te": 0.1}}, "structure": {"cell": {"a": 16.294, "b": 4.23, "c": 7.539, "beta": 111.5}, "sites": [["La", "4i", 0.2135, 0, 0.1588], ["La", "4i", 0.4604, 0, 0.2325], ["P", "2a", 0, 0, 0], ["N", "4i", 0.3238, 0, 0.0177], ["Te", "4i", 0.1278, 0, 0.5212]], "relaxed_in": "r²SCAN+rVV10", "starting_structure": "a calculated one from the Alexandria database"}, "ground_state": {"method": "r²SCAN+rVV10", "program": "dft", "energy_above_hull_meV_per_atom": 111, "band_gap_eV": 0.44, "band_gap_with_spin_orbit_eV": 0.37, "magnetic_order": "antiferromagnetic"}, "notes_on_the_results": {"notes": ["The gap with spin–orbit coupling is HSE06's, less the 0.06 eV that the coupling takes from the gap in r²SCAN+rVV10 on this structure.", "The coupling changes the ground state's gap by at most a third, and on average narrows its direct gaps by under a third of the least one, so the bands are taken not to be inverted by it."]}, "run_times": {"this_property": ["HSE06 single point with band energies (18 atoms, 18 k-points, bands at 10 k-points, spin-polarised): 62 s on 16 vCPUs (AMD EPYC)."]}}